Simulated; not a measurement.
{"formula": "MnSb2F12", "space_group": "P-1", "property": "band gap", "method": {"name": "HSE06, without phonons or spin–orbit coupling, but for the values that name the coupling", "program": "dft", "known_error": "We have no test on such salts of divalent manganese, and in our tests on ten ionic halides without moments, to which it gave 4 to 6 eV, HSE06 was 1.1 to 2.6 eV narrower than the measured band gap."}, "notes": ["Whether the gap is direct is judged in the zone of the magnetic cell, which is twice as large as the crystal's primitive cell and folds its bands.", "Excitations within a partly filled d shell can absorb light far below this gap.", "That is with the moments along c, and is only an estimate, since a magnet's band edges may be other states in the two methods.", "The remaining notes are on the crystal's structure and ground state.", "r²SCAN+U+rVV10 can choose the wrong magnetic order, or give one to a crystal that really has none."], "structure": {"cell": {"a": 4.988, "b": 5.497, "c": 8.547, "alpha": 74.42, "beta": 89.86, "gamma": 63.13}, "sites": [["Mn", "1a", 0, 0, 0], ["Sb", "2i", 0.2569, 0.5153, 0.7292], ["F", "2i", 0.0337, 0.2583, 0.4536], ["F", "2i", -0.0037, 0.7292, 0.8657], ["F", "2i", 0.0652, 0.2728, 0.7939], ["F", "2i", 0.4473, 0.7431, 0.7125], ["F", "2i", 0.4737, 0.7334, 0.0646], ["F", "2i", 0.4651, 0.7369, 0.3706]], "relaxed_in": "r²SCAN+U+rVV10 (U = 1.7 eV on Mn)", "starting_structure": "a measured one from the Crystallography Open Database"}, "values": {"band_gap_eV": 4.64, "gap_type": "direct", "least_direct_gap_eV": 4.64, "band_gap_with_spin_orbit_eV": 4.64, "sizes_of_the_largest_moments_within_atomic_spheres_μB": {"Mn": 4.29}}, "ground_state": {"method": "r²SCAN+U+rVV10", "program": "dft", "energy_above_hull_meV_per_atom": 0, "band_gap_eV": 3.49, "band_gap_with_spin_orbit_eV": 3.5, "magnetic_order": "antiferromagnetic"}, "notes_on_the_results": {"notes": ["Spin–orbit coupling doesn't change the gap in r²SCAN+U+rVV10 on this structure, and so is taken not to change HSE06's.", "The remaining notes are on the crystal's structure and ground state.", "Its volume ends 7% smaller than in the measured structure from which it began. The calculation leaves out thermal and zero-point expansion."]}, "run_times": {"this_property": ["HSE06 single point with band energies (30 atoms, 18 k-points, bands at 4 k-points, spin-polarised): 7.6 min on 16 vCPUs (Intel Xeon)."]}}